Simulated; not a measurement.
{"material": "amorphous SiO₂/largely crystalline HfO₂ with an oxide layer of 75% Mg and 25% Ba", "family": "dipole layers between amorphous silica and largely crystalline hafnia", "design": {"dopant": "Mg", "codopant": "Ba", "share": 25}, "added_cations_1e14_per_cm2": {"Ba": 1.81, "Mg": 5.44}, "method": "Learned potentials made this structure. NEP89 quenched the two films, and PET-MAD relaxed them, and then, with every mass set to 25 u, melted the middle of the stack at 5000 K, held it at 3200 K for 4.5 ps, cooled it to 1400 K in 9 ps and then to 100 K, and relaxed it. r²SCAN at 500 eV (PAW, Γ point, dipole correction) then relaxed it for up to 12 steps, towards 0.12 eV/Å. Atoms tagged 0 stayed where the potentials put them, and those tagged 2 moved as one body. The undoped stacks' and crystalline oxides' values were calculated beforehand in the DFT code, with the same PAW files. A threshold shift is the vacuum step of a blank, which is the same stack with a layer of HfO₂, less this stack's.", "check_against_measurements": "This method missed its check: for six elements, differences between mean shifts were 0.32 V off, where 0.25 was allowed and predicting no change gives 0.44. That supports a large change's direction, and not its size. The other quantities are unchecked. No measured shift was compared for Ba.", "limits": "There is no silicon channel, gate metal or fixed charge, and the layer was put at the interface by hand. The potentials have no explicit long-range electrostatics. PET-MAD's energies favour large dipoles more than r²SCAN's do, so it probably exaggerates differences between layers. The slab's free faces can set its gap. The melt's height is fixed by an assumed volume for each oxide, which the added thickness mostly repeats.", "note": "This is one small glass. Its step scatters from glass to glass by 0.6 to 1.2 V, depending on the layer, so only the mean of many is a prediction. A state's shares are as the DFT code divides it among the atoms, and another division would give other shares.", "zero_of_the_shifts": "The blank only adds HfO₂ to HfO₂, which should shift nothing, yet its vacuum step lies 0.26 ± 0.05 V from that of the stack with no layer, for an unknown cause. So the zero of these shifts is unsure by about that much, and those from the blank were mostly more negative than the measured ones.", "threshold_shift_of_all_cells_V": {"mean": -0.705, "standard_error": 0.079, "cells": 128, "mean_from_the_stack_with_no_layer": -0.441}, "r2SCAN": {"vacuum_step_hafnia_less_silica_eV": -0.788, "slab_gap_eV": 4.281, "highest_filled_state_shares": {"Si": 0.04, "O": 0.95, "Hf": 0.0, "Mg": 0.02, "Ba": 0.0}, "lowest_empty_state_shares": {"Si": 0.0, "O": 0.39, "Hf": 0.6, "Mg": 0.0, "Ba": 0.0}, "threshold_shift_V": -0.995, "largest_force_left_eV_per_angstrom": 0.094, "dopants": {"Ba": {"effective_coordination_number": 5.8, "oxygen_bond_angstrom": 2.67, "share_of_its_oxygens_on_Si": 0.58, "share_of_its_oxygens_on_Hf": 0.58}, "Mg": {"effective_coordination_number": 3.96, "oxygen_bond_angstrom": 1.968, "share_of_its_oxygens_on_Si": 0.8, "share_of_its_oxygens_on_Hf": 0.45}}, "Si_O_Si_bridges": 40, "oxygens_on_one_Si": 16, "O_O_bonds": 0}, "structure_from_the_learned_potentials": {"cell_angstrom": [10.5, 10.5, 29.0], "elements": "Si Si Si O O Si O Si O O O O O Si O Si O Si O O O Si O O Si O O O O O Si Si Si O Si Si O Si O O O O Si O Si O O O O O Si Si O O O Si Si O O O Si O O Si O O O O O O O O O O Hf O Hf Hf Hf O O Hf O O O O O O Hf Hf O Hf Hf O O Hf Hf O O Hf Hf Hf O O O Hf O Hf O Hf Hf O O O O O Hf O O Hf O O O O O O O O O O Hf O O O O O Hf O O Hf O O O Hf O Mg O O O Mg O Mg Ba O O O Mg Mg Mg Ba", "tags": "0111111110000101010111011111001000110011111001111100000000010000100101112111222211211221122121221212212121112212111211221111212112112221212222211111111111111111", "positions_angstrom": [[6.223, 4.49, 6.755], [6.375, 4.48, 9.857], [8.457, 2.601, 10.931], [0.015, 5.666, 12.745], [5.122, 5.866, 15.379], [0.116, 4.371, 11.792], [0.398, 4.816, 10.206], [9.395, 6.709, 13.43], [8.396, 5.875, 14.4], [4.187, 0.811, 6.104], [7.568, 8.087, 6.206], [6.368, 3.982, 8.283], [7.666, 4.291, 6.007], [5.123, 5.315, 12.23], [9.73, 7.758, 7.687], [3.583, 10.334, 11.821], [4.166, 2.169, 8.298], [2.698, 8.01, 16.325], [9.373, 4.705, 7.941], [4.58, 9.736, 12.882], [2.883, 1.155, 12.534], [7.337, 9.701, 14.946], [4.89, 8.663, 6.559], [6.65, 8.246, 15.062], [3.676, 5.79, 14.645], [7.242, 5.868, 10.188], [6.915, 8.785, 10.782], [9.131, 3.637, 12.069], [3.679, 10.112, 8.398], [10.27, 10.38, 7.415], [6.939, 9.382, 9.202], [9.988, 9.17, 8.428], [6.169, 7.696, 7.015], [6.127, 0.39, 8.58], [7.08, 7.134, 11.249], [1.323, 1.607, 12.224], [9.416, 6.224, 5.657], [9.2, 7.764, 6.152], [9.384, 2.825, 9.669], [3.728, 5.513, 13.04], [10.081, 7.839, 14.272], [10.352, 9.072, 11.377], [1.073, 9.672, 10.609], [8.571, 9.499, 9.106], [10.389, 3.931, 8.954], [5.749, 6.827, 12.097], [8.312, 1.143, 11.56], [6.962, 3.161, 10.612], [1.258, 3.251, 12.049], [3.071, 4.571, 15.497], [9.216, 4.729, 6.311], [3.746, 9.859, 6.778], [6.428, 7.874, 8.638], [5.076, 3.48, 6.149], [2.205, 9.547, 6.237], [0.645, 10.102, 6.081], [0.906, 2.618, 6.412], [0.977, 9.071, 9.048], [0.717, 1.18, 5.609], [1.054, 0.84, 10.774], [3.995, 2.358, 6.678], [5.842, 6.102, 6.716], [2.51, 2.918, 6.286], [4.596, 0.791, 9.06], [2.574, 9.287, 11.151], [0.59, 2.769, 8.032], [10.373, 3.712, 5.735], [8.091, 9.975, 13.565], [10.183, 8.895, 5.386], [6.092, 4.338, 13.035], [4.486, 0.66, 10.657], [4.965, 4.751, 10.669], [9.777, 4.625, 21.792], [1.13, 0.737, 20.01], [7.884, 4.494, 18.219], [9.54, 5.55, 17.938], [1.028, 0.49, 22.085], [6.277, 8.398, 23.182], [2.773, 3.152, 23.184], [6.277, 9.872, 21.792], [3.256, 9.039, 19.007], [9.716, 1.953, 19.392], [6.277, 1.9, 21.599], [0.856, 8.335, 19.467], [0.835, 3.036, 19.017], [4.525, 1.855, 23.557], [1.027, 1.86, 23.557], [3.364, 3.687, 18.187], [6.486, 1.98, 19.563], [9.777, 3.154, 23.184], [2.778, 9.875, 21.798], [9.71, 7.041, 19.335], [6.274, 3.15, 23.183], [6.511, 6.076, 17.75], [1.027, 7.108, 23.557], [9.78, 8.403, 23.186], [4.547, 10.203, 18.016], [2.777, 1.902, 21.598], [6.038, 8.85, 18.383], [4.527, 0.488, 22.083], [4.525, 5.737, 22.077], [8.079, 9.694, 18.284], [6.28, 7.148, 21.595], [4.498, 6.315, 19.899], [8.023, 1.855, 23.555], [1.264, 9.949, 18.425], [0.392, 1.18, 13.416], [2.664, 2.249, 19.364], [8.028, 7.105, 23.55], [1.026, 5.742, 22.081], [6.348, 7.15, 19.448], [1.023, 4.302, 23.61], [8.141, 3.212, 19.889], [9.313, 8.175, 17.639], [2.655, 6.821, 17.438], [4.526, 4.296, 23.605], [7.07, 2.041, 16.23], [8.654, 2.571, 17.569], [9.783, 1.904, 21.6], [2.778, 8.401, 23.184], [8.382, 10.075, 16.149], [2.744, 0.863, 17.876], [7.128, 4.186, 16.196], [8.025, 0.596, 19.921], [8.025, 4.298, 23.606], [7.936, 5.849, 19.939], [9.779, 9.875, 21.797], [8.092, 8.34, 19.778], [9.928, 0.257, 18.187], [6.276, 4.622, 21.792], [2.625, 7.109, 19.487], [6.096, 0.248, 15.166], [4.528, 7.103, 23.55], [2.776, 7.152, 21.597], [9.788, 7.154, 21.598], [4.579, 1.027, 19.798], [8.026, 5.737, 22.079], [1.054, 5.905, 19.921], [2.774, 4.624, 21.795], [8.027, 0.487, 22.084], [4.529, 9.545, 23.609], [8.026, 9.547, 23.609], [1.029, 9.55, 23.614], [4.835, 4.26, 16.818], [1.377, 8.951, 16.524], [9.05, 1.172, 13.447], [8.419, 7.276, 12.152], [7.867, 2.278, 14.436], [5.968, 3.501, 18.442], [7.69, 4.162, 14.108], [5.145, 2.586, 15.906], [10.005, 8.762, 15.892], [5.547, 1.815, 13.06], [2.952, 7.273, 14.866], [6.436, 0.776, 17.862], [3.951, 9.078, 16.359], [4.849, 8.99, 14.605], [8.599, 9.545, 11.765], [6.964, 6.431, 15.743], [1.038, 4.471, 16.935]]}, "structure_after_r2SCAN": {"cell_angstrom": [10.5, 10.5, 29.0], "elements": "Si Si Si O O Si O Si O O O O O Si O Si O Si O O O Si O O Si O O O O O Si Si Si O Si Si O Si O O O O Si O Si O O O O O Si Si O O O Si Si O O O Si O O Si O O O O O O O O O O Hf O Hf Hf Hf O O Hf O O O O O O Hf Hf O Hf Hf O O Hf Hf O O Hf Hf Hf O O O Hf O Hf O Hf Hf O O O O O Hf O O Hf O O O O O O O O O O Hf O O O O O Hf O O Hf O O O Hf O Mg O O O Mg O Mg Ba O O O Mg Mg Mg Ba", "tags": "0111111110000101010111011111001000110011111001111100000000010000100101112111222211211221122121221212212121112212111211221111212112112221212222211111111111111111", "positions_angstrom": [[6.223, 4.49, 6.755], [6.405, 4.488, 9.851], [8.485, 2.617, 10.936], [0.09, 5.702, 12.682], [5.16, 5.91, 15.338], [0.176, 4.386, 11.764], [0.442, 4.812, 10.178], [9.467, 6.738, 13.366], [8.483, 5.886, 14.332], [4.187, 0.811, 6.104], [7.568, 8.087, 6.206], [6.368, 3.982, 8.283], [7.666, 4.291, 6.007], [5.163, 5.329, 12.206], [9.73, 7.758, 7.687], [3.609, 10.334, 11.819], [4.166, 2.169, 8.298], [2.752, 8.0, 16.276], [9.373, 4.705, 7.941], [4.61, 9.736, 12.875], [2.907, 1.149, 12.544], [7.398, 9.697, 14.927], [4.89, 8.663, 6.559], [6.727, 8.238, 15.041], [3.713, 5.807, 14.602], [7.281, 5.875, 10.164], [6.921, 8.79, 10.773], [9.191, 3.656, 12.051], [3.679, 10.112, 8.398], [10.27, 10.38, 7.415], [6.936, 9.386, 9.198], [9.988, 9.17, 8.428], [6.169, 7.696, 7.015], [6.127, 0.39, 8.58], [7.122, 7.138, 11.228], [1.361, 1.627, 12.225], [9.416, 6.224, 5.657], [9.2, 7.764, 6.152], [9.393, 2.833, 9.661], [3.76, 5.528, 12.995], [10.163, 7.877, 14.186], [10.376, 9.104, 11.377], [1.098, 9.69, 10.603], [8.571, 9.499, 9.106], [10.389, 3.931, 8.954], [5.804, 6.836, 12.092], [8.362, 1.156, 11.551], [6.997, 3.18, 10.615], [1.321, 3.273, 12.044], [3.13, 4.568, 15.438], [9.216, 4.729, 6.311], [3.746, 9.859, 6.778], [6.428, 7.874, 8.638], [5.076, 3.48, 6.149], [2.205, 9.547, 6.237], [0.645, 10.102, 6.081], [0.906, 2.618, 6.412], [0.977, 9.071, 9.048], [0.717, 1.18, 5.609], [1.086, 0.858, 10.778], [3.995, 2.358, 6.678], [5.842, 6.102, 6.716], [2.51, 2.918, 6.286], [4.596, 0.791, 9.06], [2.595, 9.299, 11.14], [0.59, 2.769, 8.032], [10.373, 3.712, 5.735], [8.122, 9.975, 13.534], [10.183, 8.895, 5.386], [6.131, 4.351, 13.01], [4.496, 0.67, 10.655], [4.994, 4.775, 10.646], [9.85, 4.624, 21.736], [1.207, 0.732, 19.954], [7.97, 4.506, 18.168], [9.643, 5.524, 17.879], [1.101, 0.49, 22.028], [6.35, 8.398, 23.125], [2.846, 3.151, 23.128], [6.35, 9.872, 21.736], [3.333, 9.024, 18.95], [9.798, 1.949, 19.331], [6.35, 1.899, 21.543], [0.945, 8.328, 19.427], [0.917, 3.017, 18.948], [4.598, 1.855, 23.501], [1.1, 1.86, 23.501], [3.448, 3.664, 18.135], [6.56, 1.968, 19.508], [9.85, 3.153, 23.128], [2.851, 9.874, 21.742], [9.81, 7.021, 19.275], [6.347, 3.15, 23.127], [6.562, 6.068, 17.704], [1.1, 7.108, 23.501], [9.853, 8.402, 23.13], [4.618, 10.189, 17.96], [2.85, 1.902, 21.542], [6.115, 8.852, 18.353], [4.6, 0.488, 22.027], [4.598, 5.736, 22.021], [8.16, 9.679, 18.245], [6.353, 7.148, 21.539], [4.578, 6.299, 19.85], [8.096, 1.855, 23.499], [1.331, 9.935, 18.377], [0.438, 1.244, 13.441], [2.739, 2.228, 19.309], [8.101, 7.105, 23.494], [1.099, 5.741, 22.025], [6.422, 7.146, 19.398], [1.096, 4.302, 23.554], [8.205, 3.201, 19.816], [9.408, 8.166, 17.594], [2.725, 6.806, 17.38], [4.598, 4.296, 23.549], [7.139, 2.08, 16.212], [8.775, 2.599, 17.493], [9.856, 1.904, 21.544], [2.851, 8.4, 23.128], [8.468, 10.058, 16.104], [2.812, 0.846, 17.819], [7.22, 4.23, 16.123], [8.099, 0.592, 19.866], [8.098, 4.297, 23.55], [8.01, 5.841, 19.874], [9.852, 9.874, 21.741], [8.183, 8.329, 19.731], [10.004, 0.261, 18.129], [6.349, 4.622, 21.736], [2.704, 7.094, 19.426], [6.151, 0.231, 15.164], [4.601, 7.103, 23.494], [2.849, 7.151, 21.541], [9.861, 7.154, 21.542], [4.649, 1.019, 19.736], [8.099, 5.736, 22.023], [1.128, 5.903, 19.875], [2.847, 4.624, 21.739], [8.1, 0.486, 22.028], [4.602, 9.545, 23.552], [8.099, 9.546, 23.553], [1.102, 9.55, 23.558], [4.888, 4.281, 16.769], [1.441, 8.948, 16.476], [9.091, 1.16, 13.429], [8.477, 7.294, 12.097], [7.925, 2.286, 14.409], [6.073, 3.442, 18.307], [7.749, 4.175, 14.053], [5.222, 2.631, 15.813], [10.074, 8.75, 15.841], [5.524, 1.833, 13.134], [2.977, 7.28, 14.808], [6.526, 0.772, 17.806], [4.013, 9.058, 16.319], [4.927, 8.963, 14.58], [8.608, 9.551, 11.736], [7.032, 6.414, 15.694], [1.032, 4.286, 16.766]]}, "run_times": ["melt and quench of 2 cells with the learned potential PET-MAD, 64 runs (160 atoms): 1,922 to 4,741 s each on 4 vCPUs (AMD EPYC, Intel Xeon).", "r²SCAN relaxation, 128 runs (160 atoms): 96 to 1,049 s each on 16 vCPUs (AMD EPYC, Intel Xeon).", "HSE06 single point, 4 runs (160 atoms): 416 to 700 s each on 16 vCPUs (AMD EPYC, Intel Xeon)."]}